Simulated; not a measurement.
{"formula": "Zr6MnBi2", "space_group": "P-62m", "property": "relaxed structure and formation energy", "method": {"name": "r²SCAN", "program": "dft", "known_error": "On magnetic metals in our tests, it missed measured formation enthalpies by 0.08 eV per atom and volumes by 2% on average. Its competing phases and elements may have used one too. Put on one zero, their energies agreed within 0.13 meV per atom in nine of ten, but about one magnetic run in fifty ended in another state."}, "notes": ["A learned potential took the relaxation's first steps, and DFT finished it. No distortion of lower symmetry was looked for, except any that an order of spins or orbitals brings, so the crystal may be unstable against one.", "The values with spin–orbit coupling rest on a further run, with no atom moved and the spins started along c. All the others leave it out. In our tests on four compounds of Pb, formation energies lay 0.12 eV per atom below measured enthalpies on average without the coupling, and 0.03 below with it.", "The hull is built from a list of measured and predicted phases of these elements, in the same method. Most of those were relaxed by a learned potential and then loosely by DFT, which in a few left the potential's cell as it was.", "In our tests the cohesive energies of 22 transition metals missed by 0.4 eV per atom on average, and a compound carries its elements' errors in proportion.", "Without spin–orbit coupling, which lowers free atoms of Tl, Pb, Bi and Po, the cohesive energy is too high.", "The states at the Fermi level are averaged over about 0.1 eV.", "A label such as Zr1 counts that element's sites, in the structure's order.", "The formation energy is relative to ω-Zr (lower in r²SCAN than its usual form), antiferromagnetic δ-Mn (lower in r²SCAN than its usual form) and rhombohedral Bi.", "Our list of phases has no other structure of this formula, so none was compared.", "The relaxed crystal is itself among the listed phases, one from the Materials Project.", "r²SCAN can give a metal moments that are too large, or that the real one lacks, and can choose the wrong order."], "structure": {"cell": {"a": 7.86, "c": 3.814}, "sites": [["Zr", "3f", 0.3935, 0, 0], ["Zr", "3g", 0.7616, 0, 0.5], ["Mn", "1a", 0, 0, 0], ["Bi", "2d", "1/3", "2/3", 0.5]], "relaxed_in": "r²SCAN", "before_relaxation": {"source": "a calculated one from the Materials Project", "space_group": "P-62m", "cell": {"a": 7.852, "c": 3.84}, "sites": [["Zr", "3f", 0.3934, 0, 0], ["Zr", "3g", 0.7623, 0, 0.5], ["Mn", "1a", 0, 0, 0], ["Bi", "2d", "1/3", "2/3", 0.5]]}}, "values": {"formation_energy_eV_per_atom": -0.343, "energy_above_hull_meV_per_atom": 0, "cohesive_energy_eV_per_atom": 5.0, "band_gap_eV": 0.0, "states_at_fermi_level_per_eV_per_atom": 0.55, "unenhanced_sommerfeld_coefficient_mJ_per_K2_per_mol_of_atoms": 1.3, "density_g_per_cm3": 8.3, "volume_Å3_per_atom": 22.68, "magnetic_order": "antiferromagnetic", "kind_of_order_is_decided_in_this_method": true, "net_moment_μB_per_formula_unit": 0.0, "formation_energy_with_spin_orbit_eV_per_atom": -0.322, "band_gap_with_spin_orbit_eV": 0.0, "states_at_fermi_level_with_spin_orbit_per_eV_per_atom": 0.56, "dimensions_of_bonding": 3, "is_polar": false, "nearest_neighbours_Å": {"Zr–Mn": 2.67, "Zr–Bi": 3.06}, "neighbours": {"Zr1": "4 Bi at 3.08 Å, 1 Mn at 3.09 Å and 6 Zr (4 at 3.30 and 2 at 3.46 Å)", "Zr2": "2 Mn at 2.67 Å (91° apart), 2 Bi at 3.06 Å and 8 Zr (2 at 3.25, 4 at 3.30 and 2 at 3.46 Å)", "Mn": "9 Zr (6 at 2.67 and 3 at 3.09 Å)", "Bi": "9 Zr (3 at 3.06 and 6 at 3.08 Å)"}, "shortest_distances_of_other_pairs_Å": {"Mn–Mn": 3.81, "Bi–Bi": 3.81}, "lowest_mixture_of_other_formulas": [{"formula": "Zr4MnBi2", "space_group": "I4/mcm", "share_of_atoms": 0.778, "formation_energy_eV_per_atom": -0.409, "structure_is_by_analogy": true}, {"formula": "Zr", "share_of_atoms": 0.222}], "energy_above_that_mixture_meV_per_atom": -25}, "run_times": {"relaxation_and_ground_state": ["r²SCAN single point, 11 runs (spin-polarised): from 17 s (9 atoms, 63 k-points) to 6.2 min (18 atoms, 180 k-points, light settings) on 4 vCPUs, summing to 17 min.", "r²SCAN single point, 3 runs (spin-polarised): from 42 s (18 atoms, 180 k-points, light settings) to 3.3 min (36 atoms, 120 k-points, light settings) on 16 vCPUs, summing to 5.7 min.", "r²SCAN relaxation, 2 runs (spin-polarised, 6 steps): 26 s (9 atoms, 250 k-points) and 58 s (18 atoms, 120 k-points) on 16 vCPUs.", "r²SCAN single point with band energies (18 atoms, 312 k-points, bands at 124 k-points, spin-polarised): 7 s on one H100 GPU.", "r²SCAN single point with density of states (18 atoms, 64 k-points, 512-point k-mesh for the density of states, spin-polarised): 39 s on 16 vCPUs (AMD EPYC).", "r²SCAN+SOC single point with density of states (18 atoms, 64 k-points, 512-point k-mesh for the density of states): 21 min on 16 vCPUs (Intel Xeon).", "Together these used 8.8 vCPU-hours and 7 s of an H100."]}}